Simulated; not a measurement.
{"formula": "Ba4RhPd", "space_group": "C2/c", "property": "relaxed structure and formation energy", "method": {"name": "r²SCAN+rVV10", "program": "dft", "known_error": "On layered crystals in our tests, it missed measured formation enthalpies by 0.08 eV per atom and volumes by 1.9% on average. Its competing phases and elements may have used any of our builds. Put on one zero, their energies agreed within 0.13 meV per atom in nine of ten, but about one magnetic run in fifty ended in another state."}, "notes": ["In our tests the cohesive energies of 22 transition metals missed by 0.4 eV per atom on average, and a compound carries its elements' errors in proportion.", "The states at the Fermi level are averaged over about 0.1 eV.", "A label such as Ba1 counts that element's sites, in the structure's order."], "caution": "Some of these results are doubtful; see the notes after them.", "structure": {"cell": {"a": 9.091, "b": 17.717, "c": 7.722, "beta": 125.84}, "sites": [["Ba", "8f", 0.2371, 0.1844, 0.2465], ["Ba", "8f", 0.2437, 0.0523, 0.7408], ["Rh", "4e", 0, 0.0832, 0.25], ["Pd", "4e", 0, 0.5734, 0.25]], "relaxed_in": "r²SCAN+rVV10", "before_relaxation": {"source": "a calculated one from the Alexandria database", "space_group": "C2/c", "cell": {"a": 9.234, "b": 18.108, "c": 7.878, "beta": 125.72}, "sites": [["Ba", "8f", 0.2386, 0.1836, 0.2463], ["Ba", "8f", 0.2434, 0.0516, 0.7418], ["Rh", "4e", 0, 0.0777, 0.25], ["Pd", "4e", 0, 0.5736, 0.25]]}}, "values": {"formation_energy_eV_per_atom": -0.284, "energy_above_hull_meV_per_atom": 32, "cohesive_energy_eV_per_atom": 3.48, "band_gap_eV": 0.0, "states_at_fermi_level_per_eV_per_atom": 0.49, "unenhanced_sommerfeld_coefficient_mJ_per_K2_per_mol_of_atoms": 1.15, "density_g_per_cm3": 5.0, "volume_Å3_per_atom": 42.01, "magnetic_order": "antiferromagnetic", "kind_of_order_is_decided_in_this_method": true, "net_moment_μB_per_formula_unit": 0.0, "dimensions_of_bonding": 2, "is_polar": false, "nearest_neighbours_Å": {"Ba–Rh": 2.82, "Ba–Pd": 3.08}, "neighbours": {"Ba1": "1 Rh at 2.82 Å and 1 Pd at 3.08 Å (Rh–Ba–Pd 101°)", "Ba2": "2 Rh at 3.12 and 3.30 Å and 2 Pd at 3.19 and 3.21 Å", "Rh": "6 Ba (2 at 2.82, 2 at 3.12 and 2 at 3.30 Å) [octahedron, uneven bonds, angles 82 to 101°]", "Pd": "6 Ba (2 at 3.08, 2 at 3.19 and 2 at 3.21 Å) [octahedron, angles 84 to 101°]"}, "lowest_mixture_of_other_formulas": [{"formula": "Ba3Rh", "space_group": "C2/m", "share_of_atoms": 0.667, "formation_energy_eV_per_atom": -0.191, "structure_is_by_analogy": true}, {"formula": "BaPd", "space_group": "P6_3/mmc", "share_of_atoms": 0.333, "formation_energy_eV_per_atom": -0.565, "structure_is_from": "the Materials Project"}], "energy_above_that_mixture_meV_per_atom": 32}, "notes_on_the_results": {"notes": ["DFT reaches this structure both by itself and after a learned potential has taken the relaxation's first steps. No distortion of lower symmetry was looked for, except any that an order of spins or orbitals brings, so the crystal may be unstable against one.", "The hull is built from a list of measured and predicted phases of these elements, in the same method. Most of those were relaxed by a learned potential and then loosely by DFT, which in a few left the potential's cell as it was. Unlike the crystal, the competing phases and elements weren't searched for opposed orders of spins that no one atom holds, which could lower some of them.", "The strongest bonds, judged by their lengths, form layers, and the shortest contact between those is Ba–Ba at 4.44 Å.", "The formation energy is relative to bcc Ba, fcc Rh and fcc Pd (ferromagnetic in r²SCAN+rVV10, unlike the real metal; the moments lower that metal by about 10 meV per Pd atom).", "Another structure of this formula, one from Alexandria in space group P2_1/c, lies 2 meV per atom below the crystal, which counts as a tie, and has nearly the same volume.", "Each spin is spread over several atoms or lies between them. The spin density's absolute value adds up to 0.92 μB per formula unit, and the moments within atomic spheres, without their signs, to 0.06. The state that counts as parallel spins has a net moment of 0.68 μB per formula unit. DFT often gives a metal weak moments that the real one lacks, so this one's may not be real.", "In its magnetic order, a distortion strains the crystal by up to 0.8% and shifts atoms by up to 0.03 Å, which is averaged out in the structure that is given.", "The Ba–Ba contact of 4.44 Å isn't counted as a bond, but is at most 5% longer than the bonds in Ba metal, so the crystal's bonding may well be three-dimensional after all.", "Another opposed order of its spins, which wasn't relaxed, may lie as low, and would have somewhat different moments and bands."]}, "run_times": {"relaxation_and_ground_state": ["The learned potential PET-MAD, first guess at the structure, which DFT may not use (12 atoms): 11 s on 4 vCPUs (Intel Xeon).", "r²SCAN+rVV10 single point, 2 runs (12 atoms, spin-polarised): 22 s (3×3×3 k-mesh) and 69 s (16 k-points) on 4 vCPUs (AMD EPYC).", "r²SCAN+rVV10 single point, 8 runs (light settings): from 6 s (12 atoms, 60 k-points) to 58 s (24 atoms, 30 k-points, spin-polarised) on 16 vCPUs, summing to 4.1 min.", "r²SCAN+rVV10 relaxation, 5 runs (12 atoms): from 9 s (36 k-points, 5 steps) to 62 s (72 k-points, spin-polarised, 7 steps) on 16 vCPUs (AMD EPYC), summing to 2.7 min.", "r²SCAN+rVV10 single point, 19 runs (spin-polarised): from 48 s (12 atoms, 36 k-points, light settings) to 6.7 min (24 atoms, 18 k-points, light settings) on 4 vCPUs (Intel Xeon), summing to 47 min.", "r²SCAN+rVV10 single point, 3 runs (spin-polarised): from 65 s to 6.6 min (both of those: 24 atoms, 96 k-points) on 16 vCPUs (Intel Xeon), summing to 11 min.", "r²SCAN+rVV10 relaxation (24 atoms, 96 k-points, spin-polarised, 4 steps): 5.7 min on 16 vCPUs (Intel Xeon).", "r²SCAN+rVV10 single point with band energies (24 atoms, 96 k-points, bands at 175 k-points, spin-polarised): 8.7 min on 16 vCPUs (Intel Xeon).", "Together these used 12 vCPU-hours."]}}